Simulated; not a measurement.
{"formula": "ThNpS2", "space_group": "R-3m", "property": "band gap", "method": {"name": "HSE06, without phonons or spin–orbit coupling", "program": "dft", "known_error": "In our tests HSE06 left no gap in two magnets that are measured to have one of about 1 eV or more."}, "notes": ["The calculation keeps the crystal's symmetry, so it could miss a gap that needs orbitals or charges to order, or atoms to pair.", "The remaining notes are on the crystal's structure and ground state.", "A partly filled 5f shell has several states in r²SCAN, and a calculation can end in one that is up to 0.1 eV per atom above the lowest, with another gap and another ranking of the magnetic orders. In our tests, r²SCAN's volumes for metals with moments on uranium, plutonium or americium ran from 6% too small to 15% too large.", "The ground state's moments on neptunium are the spins alone, without the orbital moments that spin–orbit coupling brings. The real moments on neptunium, and their order, may be quite different, and in many such metals they vanish.", "DFT can miss strong correlation in the 5f bands of neptunium, so the real states at the Fermi level may be quite different.", "r²SCAN can give a metal moments that are too large, or that the real one lacks, and can choose the wrong order."], "structure": {"cell": {"a": 3.999, "c": 19.766}, "sites": [["Th", "3a", 0, 0, 0], ["Np", "3b", 0, 0, 0.5], ["S", "6c", 0, 0, 0.2477]], "relaxed_in": "r²SCAN", "starting_structure": "a calculated one from the Alexandria database"}, "values": {"band_gap_eV": 0.0}, "ground_state": {"method": "r²SCAN", "program": "dft", "energy_above_hull_meV_per_atom": 0, "band_gap_eV": 0.0, "band_gap_with_spin_orbit_eV": 0.0, "magnetic_order": "ferromagnetic"}, "notes_on_the_results": {"notes": ["Neither spin has a gap at the Fermi level in HSE06."]}, "run_times": {"this_property": ["HSE06 single point with band energies, 4 runs (4 atoms, 196 k-points, bands at 9 k-points, spin-polarised): 2.8 to 8.9 min each on 16 vCPUs (Intel Xeon), summing to 21 min.", "PBEsol+U single point, 3 runs (4 atoms, 32 k-points, spin-polarised): 2 to 3 s each on 4 vCPUs (AMD EPYC), summing to 7 s.", "PBEsol+U search for the lowest filling of the orbitals (4 atoms, 32 k-points, spin-polarised, light settings): 5 s on 4 vCPUs (AMD EPYC).", "Together these used 5.7 vCPU-hours."]}}